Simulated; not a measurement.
{"formula": "Sr2Au3Zn4Ga", "space_group": "P-4m2", "property": "plasma frequency and Fermi velocity", "method": {"name": "r²SCAN", "program": "The DFT code and BoltzTraP2 26.3.1", "known_error": "In our tests on 28 metals, its plasma frequencies missed the measured ones by 13% in the median and were mostly too high, most of all in the magnets Fe and FeSn, at 1.7 and 2.6 times the measured."}, "notes": ["BoltzTraP2 interpolated the bands from 654 irreducible k-points. The sums over the Fermi surface are at 300 K, without spin–orbit coupling. The plasma frequency is Drude's, unscreened. All electrons are taken to have one mean free path λ, which isn't calculated. Correlations that make electrons heavier are left out."], "structure": {"cell": {"a": 4.408, "c": 10.802}, "sites": [["Sr", "2g", 0, 0.5, 0.247], ["Au", "1a", 0, 0, 0], ["Au", "2g", 0, 0.5, 0.6321], ["Zn", "1c", 0.5, 0.5, 0.5], ["Zn", "1d", 0, 0, 0.5], ["Zn", "2g", 0, 0.5, 0.8718], ["Ga", "1b", 0.5, 0.5, 0]], "relaxed_in": "r²SCAN", "starting_structure": "a calculated one from the Alexandria database"}, "values": {"plasma_frequency_eV": 5.02, "rms_fermi_velocity_1e5_m_per_s": 6.89, "resistivity_times_mean_free_path_1e-16_ohm_m2": 14.6, "lowest_plasma_frequency_eV": 3.45, "highest_plasma_frequency_eV": 5.65, "resistivity_times_mean_free_path_along_best_axis_1e-16_ohm_m2": 11.5, "resistivity_times_mean_free_path_along_worst_axis_1e-16_ohm_m2": 32.2}, "ground_state": {"method": "r²SCAN", "program": "dft", "energy_above_hull_meV_per_atom": 16, "magnetic_order": "none"}, "notes_on_the_results": {"notes": ["The plasma frequency is 5.65 eV in the ab plane and 3.45 along c, with a root mean square of 5.02. On their own k-mesh, these sums have 0.43 states per eV and atom at the Fermi level.", "The resistivity times λ is 11.5 × 10⁻¹⁶ Ω m² in the ab plane and 32.2 along c, with a harmonic mean of 14.6."]}, "run_times": {"this_property": ["r²SCAN single point with band energies (10 atoms, 256 k-points, bands at 50 k-points): 32 s on 4 vCPUs (AMD EPYC).", "r²SCAN single point with band energies, 6 runs (10 atoms, 256 k-points): from 19 s (bands at 105 k-points) to 42 s (bands at 320 k-points) on 16 vCPUs (AMD EPYC), summing to 3.0 min.", "BoltzTraP2, band interpolation and Boltzmann transport, 4 runs (10 atoms, 8 bands): from 7 s (105 irreducible k-points) to 10 s (654 irreducible k-points) on 4 vCPUs (AMD EPYC), summing to 34 s.", "Together these used 52 vCPU-minutes."]}}